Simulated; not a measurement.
{"material": "amorphous Nb₄₀Ti₃₈La₂₂ oxide", "family": "optical oxide films and glasses", "design": {"base": "Ti", "second": "La", "second_percent": 22, "third": "Nb", "third_percent": 40, "fourth": null, "fourth_percent": 0}, "nominal_atomic_percent": {"La": 7.12, "Nb": 12.94, "O": 67.64, "Ti": 12.3}, "method": "One cell of this glass, which learned potentials quenched from the melt and DFT then relaxed. One cell's values scatter about the glass's. Springs kept the hot anions from pairing. So fast a quench leaves more disorder than a real glass has, and the composition may really crystallise or unmix. VASP then calculated the cells in r²SCAN+rVV10 at one k-point, without spin. A cell counts as relaxed if no force is over 0.15 eV/Å. A learned potential proposes how the ions follow a strain or a field, and directions in which it slides are pinned. That can leave one cell's modulus a fifth too high. The moduli are Voigt's averages, an upper bound. Neighbours are counted within 1.32 times the cation's usual distance to its three nearest anions, and their means are over the cations. The mean bond length averages each kind of bond's median. The formation energy is from the elements' crystals and molecules, whose runs had their own cutoff and k-meshes, with no correction. The electrons' responses are plain r²SCAN's. The spectrum is of independent electrons on a finer mesh, with the empty bands raised by HSE06's shift. Tauc's line is fitted where α is 30,000 to 200,000 per cm, and no gap is given where it ends well below the cells' lowest transitions. The index is at 633 nm, from ε∞ in a finite field, with that spectrum's dispersion.", "check_against_measurements": {"summary": "Against measurements on dense films and bulk glasses of oxides and oxynitrides, this method's mean error, and its root-mean-square error in a change, were: density 1% low and 5% (45 cases); Young's modulus 18% low and 21% (29 cases); index 1% high and 3% (34 cases); dielectric constant κ 3% low and 37% (76 cases); Tauc gap 13% low and 23% (31 cases, and 1 with no value). Over amorphous materials of all sorts, they were 1% high and 2% for 50 bond lengths, and 1% high and 13% for 53 coordination numbers. No formation energy or thermal conductivity was compared.", "properties": {"density": {"bar": "met", "least_change_taken_as_resolved": "12%"}, "Young's modulus": {"bar": "missed, with an error in a change of 21% (23% among films), against a bar of 11% and 64% for predicting no change", "least_change_taken_as_resolved": "26%"}, "refractive index": {"bar": "missed, with an error in a change of 4.1% among films, against a bar of 3.5% and 19% for predicting no change", "least_change_taken_as_resolved": "7%"}, "dielectric constant κ": {"bar": "missed, with an error in a change of 37% (45% among films), against a bar of 15% and 90% for predicting no change", "least_change_taken_as_resolved": "57%"}, "Tauc gap": {"bar": "missed, with an error in a change of 23%, against a bar of 9% and 39% for predicting no change", "least_change_taken_as_resolved": "26%"}, "mean bond length": {"bar": "missed, with an error in a change of 2.7% among films, against a bar of 2% and 22% for predicting no change", "least_change_taken_as_resolved": "4%"}, "mean coordination number": {"bar": "missed, with an error in a change of 13% (15% among films), against a bar of 10% and 69% for predicting no change", "least_change_taken_as_resolved": "17%"}}}, "atoms_in_the_cell": {"La": 7, "Nb": 13, "O": 67, "Ti": 12}, "density_g_per_cm3": 4.783, "youngs_modulus_gpa": 82.184, "mean_coordination": 6.031, "mean_bond_length_angstrom": 2.116, "formation_energy_ev_per_atom": -3.253, "static_dielectric_constant": 22.827, "refractive_index": 2.197, "tauc_gap_ev": 4.324, "bulk_modulus_gpa": 68.742, "shear_modulus_gpa": 31.591, "electronic_dielectric_constant": 4.603, "hse06_gap_between_levels_at_gamma_ev": 4.205, "failures": [], "structure_from_the_learned_potential": {"cubic_cell_side_angstrom": 11.018, "positions_angstrom": {"La": [[10.115, 6.993, 9.998], [5.796, 1.66, 7.502], [10.697, 2.845, 3.421], [5.307, 8.322, 9.115], [10.169, 1.645, 7.265], [4.005, 1.314, 3.843], [8.23, 10.761, 4.027]], "Nb": [[4.582, 0.823, 0.184], [5.271, 9.51, 1.887], [1.464, 10.467, 9.567], [7.178, 2.852, 4.675], [2.367, 3.566, 1.071], [2.043, 8.707, 1.898], [8.714, 6.303, 4.594], [0.436, 4.901, 6.912], [7.196, 5.094, 7.632], [9.385, 10.712, 0.659], [2.367, 6.011, 3.834], [7.865, 9.938, 7.832], [7.347, 5.198, 0.124]], "O": [[3.454, 5.107, 0.321], [0.844, 9.753, 2.94], [9.696, 9.878, 7.154], [5.337, 3.375, 3.8], [4.172, 6.047, 2.803], [4.468, 8.606, 6.382], [4.329, 4.036, 8.503], [2.266, 4.774, 7.409], [7.437, 4.713, 4.057], [3.641, 2.272, 1.363], [10.307, 4.857, 10.938], [2.84, 10.671, 5.069], [3.848, 5.268, 5.045], [8.493, 6.428, 0.9], [5.623, 1.674, 9.997], [7.907, 8.675, 9.135], [1.867, 7.702, 6.872], [7.388, 9.279, 5.973], [5.677, 9.435, 3.808], [6.24, 1.144, 5.005], [1.609, 1.498, 3.639], [9.643, 2.249, 9.831], [1.144, 5.74, 5.132], [6.362, 6.761, 4.699], [5.973, 10.315, 7.98], [0.437, 8.767, 8.789], [3.461, 10.117, 2.254], [1.925, 3.592, 10.136], [6.162, 5.224, 1.788], [5.204, 10.043, 10.96], [8.332, 2.116, 3.465], [8.177, 2.57, 6.186], [0.629, 2.804, 1.069], [2.867, 0.519, 10.438], [7.919, 0.498, 10.88], [3.902, 8.026, 1.105], [5.95, 4.08, 6.412], [8.458, 7.887, 3.413], [2.975, 9.257, 9.035], [10.669, 6.508, 7.584], [10.949, 3.785, 8.351], [1.395, 6.247, 9.651], [1.425, 8.98, 0.245], [9.827, 0.484, 2.211], [9.521, 8.778, 0.66], [10.856, 10.971, 10.534], [5.458, 0.53, 1.916], [8.078, 0.783, 8.225], [2.034, 4.31, 2.794], [8.125, 5.57, 9.375], [10.927, 3.483, 5.778], [2.847, 7.947, 4.156], [1.118, 0.498, 8.162], [0.825, 9.481, 5.663], [7.644, 3.359, 0.341], [9.781, 7.608, 5.532], [6.273, 6.64, 7.606], [10.401, 0.686, 4.911], [6.235, 7.838, 1.448], [1.542, 6.909, 2.281], [8.535, 5.407, 6.407], [7.167, 3.287, 8.642], [7.575, 9.923, 1.907], [9.903, 5.335, 3.733], [5.792, 6.104, 10.479], [3.803, 2.476, 6.17], [3.696, 6.693, 8.851]], "Ti": [[3.041, 5.024, 9.334], [3.985, 4.149, 6.595], [8.078, 8.126, 1.714], [10.985, 3.451, 10.285], [10.845, 8.416, 6.766], [0.984, 10.935, 4.339], [2.751, 8.915, 5.66], [5.559, 5.171, 3.754], [5.921, 8.399, 5.317], [7.838, 2.144, 9.982], [4.746, 6.342, 1.057], [2.057, 7.665, 8.678]]}}, "structure_relaxed_by_dft": {"cubic_cell_side_angstrom": 10.993, "positions_angstrom": {"La": [[10.148, 6.969, 9.991], [5.58, 1.678, 7.587], [10.664, 2.821, 3.39], [5.32, 8.272, 9.086], [10.142, 1.646, 7.23], [4.016, 1.316, 3.841], [8.176, 10.718, 3.998]], "Nb": [[4.553, 0.815, 0.246], [5.263, 9.46, 1.867], [1.465, 10.445, 9.54], [7.149, 2.879, 4.826], [2.344, 3.556, 1.072], [2.038, 8.694, 1.916], [8.743, 6.295, 4.537], [0.357, 4.918, 6.868], [7.293, 4.978, 7.539], [9.362, 10.671, 0.634], [2.344, 5.996, 3.808], [7.799, 9.975, 7.81], [7.381, 5.115, 10.99]], "O": [[3.462, 5.058, 0.301], [0.827, 9.742, 2.964], [9.639, 9.888, 7.144], [5.369, 3.354, 3.827], [4.12, 5.924, 2.751], [4.466, 8.522, 6.373], [4.233, 3.933, 8.466], [2.193, 4.796, 7.382], [7.461, 4.699, 4.094], [3.631, 2.269, 1.397], [10.283, 4.798, 10.951], [2.893, 10.642, 5.051], [3.822, 5.281, 5.025], [8.441, 6.399, 0.823], [5.617, 1.65, 10.033], [7.844, 8.695, 9.108], [1.865, 7.671, 6.812], [7.366, 9.241, 5.972], [5.694, 9.407, 3.794], [6.266, 1.161, 5.179], [1.623, 1.499, 3.649], [9.572, 2.238, 9.761], [1.123, 5.729, 5.114], [6.331, 6.733, 4.649], [5.901, 10.286, 7.953], [0.464, 8.787, 8.771], [3.457, 10.121, 2.243], [1.89, 3.591, 10.104], [6.194, 5.221, 1.801], [5.178, 10.003, 10.94], [8.342, 2.096, 3.67], [8.15, 2.923, 6.377], [0.634, 2.727, 1.039], [2.868, 0.513, 10.43], [7.913, 0.406, 10.726], [3.901, 7.98, 1.182], [5.876, 4.059, 6.409], [8.417, 7.879, 3.378], [2.99, 9.226, 8.996], [10.667, 6.58, 7.602], [10.881, 3.817, 8.327], [1.425, 6.261, 9.661], [1.45, 9.01, 0.259], [9.743, 0.532, 2.175], [9.547, 8.741, 0.659], [10.854, 10.974, 10.528], [5.478, 0.513, 1.952], [7.965, 0.877, 8.111], [1.955, 4.299, 2.777], [8.223, 5.526, 9.295], [10.897, 3.461, 5.744], [2.842, 7.93, 4.117], [1.13, 0.554, 8.16], [0.888, 9.547, 5.742], [7.639, 3.289, 0.398], [9.863, 7.639, 5.43], [6.346, 6.497, 7.591], [10.371, 0.672, 4.898], [6.231, 7.8, 1.354], [1.501, 6.899, 2.265], [8.684, 5.478, 6.357], [7.016, 3.363, 8.756], [7.554, 9.88, 1.851], [9.91, 5.338, 3.637], [5.79, 5.986, 10.418], [3.719, 2.49, 6.112], [3.702, 6.649, 8.776]], "Ti": [[3.021, 4.997, 9.327], [3.903, 4.163, 6.564], [8.076, 8.081, 1.66], [10.941, 3.398, 10.259], [10.807, 8.43, 6.745], [0.994, 10.921, 4.356], [2.768, 8.894, 5.64], [5.582, 5.153, 3.707], [5.91, 8.364, 5.295], [7.769, 2.113, 9.963], [4.798, 6.288, 1.063], [2.076, 7.637, 8.61]]}}, "run_times": ["melt and quench on the learned potential PET-MAD-S 1.6 (with VASP's single points, to correct its pressure), 6 runs (99 to 102 atoms): 5,190 to 16,256 s each on 4 vCPUs (AMD EPYC, Intel Xeon).", "r²SCAN+rVV10 relaxation in VASP, 6 runs (99 to 102 atoms): 669 to 2,518 s each on 16 vCPUs (AMD EPYC, Intel Xeon).", "r²SCAN response to a field in VASP, 4 runs (99 to 102 atoms): 2,612 to 5,583 s each on 16 vCPUs (AMD EPYC, Intel Xeon).", "r²SCAN+rVV10 force constants in VASP, 4 runs (99 to 102 atoms): 888 to 1,447 s each on 16 vCPUs (AMD EPYC, Intel Xeon).", "r²SCAN+rVV10 elastic constants in VASP, 6 runs (99 to 102 atoms): 1,276 to 2,136 s each on 16 vCPUs (AMD EPYC, Intel Xeon).", "HSE06 levels in VASP, 4 runs (99 to 102 atoms): 351 to 512 s each on 16 vCPUs (AMD EPYC, Intel Xeon).", "r²SCAN optical spectrum in VASP, 4 runs (99 to 102 atoms): 1,102 to 1,541 s each on 16 vCPUs (AMD EPYC, Intel Xeon).", "r²SCAN response to a field in VASP (again, by damped steps, as the Born charges had missed their sum rule), 2 runs (99 to 102 atoms): 5,124 to 5,906 s each on 16 vCPUs (AMD EPYC)."]}